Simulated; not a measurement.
{"formula": "NbOCl2", "space_group": "C2", "property": "spin–orbit splittings at the band edges", "method": {"name": "r²SCAN with spin–orbit coupling", "program": "dft", "known_error": "In our tests on 11 semiconductors with no atom heavier than tellurium, r²SCAN's split-off energies were typically 5% under the measured ones (in Carrier and Wei, arXiv:cond-mat/0403409), while its gaps are usually too narrow, and its spin splittings have had only one test against measurement (Sakano et al., arXiv:1205.3005)."}, "notes": ["The bands, and so the gap, were made self-consistent with spin–orbit coupling, with no atom moved.", "Coordinates of k are in the reciprocal axes of the conventional cell."], "caution": "The crystal's structure or ground state is in some doubt; see the notes after the results.", "structure": {"cell": {"a": 12.893, "b": 3.873, "c": 6.698, "beta": 105.65}, "sites": [["Nb", "4c", 0.0003, 0, 0.2811], ["O", "4c", 0.0012, 0.4674, 0.2726], ["Cl", "4c", 0.1353, 0.9561, 0.0691], ["Cl", "4c", 0.1564, 0.9621, 0.5827]], "relaxed_in": "r²SCAN+rVV10", "starting_structure": "a calculated one from the Materials Project"}, "values": {"r²SCAN_gap_without_the_coupling_eV": 1.1, "r²SCAN_gap_with_the_coupling_eV": 1.1, "valence_top_at": "near k = (0.83, 0.38, 0.23)", "conduction_bottom_at": "zone-boundary point k = (1, 0, −0.5)", "valence_spin_splitting_meV": 2, "conduction_spin_splitting_meV": 0, "conduction_spin_splitting_coefficient_α_eV_Å": "under 0.05"}, "ground_state": {"method": "r²SCAN+rVV10", "program": "dft", "energy_above_hull_meV_per_atom": 0, "magnetic_order": "none"}, "notes_on_the_results": {"notes": ["Without the coupling, neither edge is a threefold level that lies clear of the other bands, so no split-off energy is given.", "Spins at the valence edge: the band's two branches lie 1.9 meV apart. The edge is a valley away from the k-points at which time reversal makes them meet, so it has no linear coefficient.", "Spins at the conduction edge: the band's two branches lie within 1 meV of each other. Near the zone-boundary point k = (1, 0, −0.5) they have no splitting that is linear in k, or one with a coefficient under 0.05 eV Å. The fit gives about 0.018, which is too small to be resolved here.", "The remaining notes are on the crystal's structure and ground state.", "At its size, the gap in r²SCAN+rVV10 is typically 20 to 40% too narrow, by our tests, and can be under half the real one."]}, "run_times": {"this_property": ["r²SCAN single point (8 atoms, 72 k-points): 6 s on 4 vCPUs (Intel Xeon 6975P-C).", "r²SCAN single point (8 atoms, 240 k-points): 6 s on 16 vCPUs (Intel Xeon).", "r²SCAN single point with band energies (8 atoms, 72 k-points, bands at 138 k-points): 19 s on 4 vCPUs (Intel Xeon 6975P-C).", "r²SCAN single point with band energies (8 atoms, 72 k-points, bands at 38 k-points): 6 s on 16 vCPUs (AMD EPYC).", "r²SCAN+SOC single point with band energies (8 atoms, 72 k-points, with a search for the band edges over many further k-points): 29 s on 16 vCPUs (Intel Xeon).", "Together these used 13 vCPU-minutes."]}}